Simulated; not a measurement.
{"formula": "BaSrGe2", "space_group": "Pmc2_1", "property": "orbital make-up of the electronic states", "method": {"name": "r²SCAN, with Löwdin's projections of the states", "program": "our DFT code", "known_error": "In our tests on 61 crystals, our DFT code and VASP agreed within 0.05 eV on a centre and 1 point on a share nine times in ten, but another choice of orbitals often changes a share by 10 to 60% of itself, and typically moves a centre by 0.1 eV, or by 0.3 for an early metal's d and 0.7 for a metal's p."}, "notes": ["Our DFT code projects the states on free atoms' orbitals, made orthogonal by Löwdin's method, and our own script averages over energy, so counts and shares are approximate.", "A shell's centre is the mean energy of the middle 80% of its filled states, over all its element's atoms, and its marks are the means around their 10% and 90% points. Its count includes its share of the bonds, so a formally empty shell has one too.", "Energies are from the Fermi level, and states are counted down to −17 eV. A shell may have gaps between its marks, so its centre is a mean and needn't be a level. Weight in a distant band can pull a mark far out, and the centre too.", "Densities of states are of both spins, and are converged to about 5%, except beside narrow peaks and in dips. Those at the Fermi level are averaged over about 0.1 eV, so beside a steep edge they take in its tail.", "The rest of the states lies in shells that aren't named, such as most elements' outer s, or in no orbital, as between the atoms. Most metals' empty p shells aren't projected on, so their neighbours' counts and shares take in part of that weight.", "The empty d shells of Ba and Sr are projected on for the shares, and not for the counts.", "The d shells of Ba and Sr are wide enough to take in part of the neighbours' states, so their weight at the Fermi level can be too high.", "These states are calculated without spin–orbit coupling, which would split Ba 5p."], "values": {"filled_shells": {"Ba 5p": {"electrons_per_atom": 6.0, "centre_eV": -14.04, "lower_mark_eV": -14.2, "upper_mark_eV": -13.5}, "Ge 4s": {"electrons_per_atom": 1.6, "centre_eV": -8.27, "lower_mark_eV": -10.2, "upper_mark_eV": -5.3}, "Ge 4p": {"electrons_per_atom": 3.5, "centre_eV": -2.22, "lower_mark_eV": -6.0, "upper_mark_eV": -0.8}}, "states_at_the_fermi_level_per_eV_per_atom": 0.24, "mean_states_per_eV_per_atom_in_ranges_from_the_fermi_level": {"−1.5 to 0 eV": 0.44, "−0.3 to 0 eV": 0.22, "0 to 0.3 eV": 0.37, "0 to 1.5 eV": 0.63}, "shares_at_the_fermi_level_percent": {"Ba 5d": 33, "Ge 4p": 27, "Sr 4d": 26, "Ge 4s": 4, "the rest": 10}, "states_at_the_fermi_level_per_eV_per_atom_of_its_element": {"Ba 5d": 0.32, "Sr 4d": 0.25, "Ge 4s": 0.018, "Ge 4p": 0.13}}, "structure": {"cell": {"a": 4.23, "b": 6.328, "c": 9.195}, "sites": [["Ba", "2a", 0, 0.1391, 0], ["Sr", "2b", 0.5, 0.3626, 0.3666], ["Ge", "2a", 0, 0.3745, 0.65], ["Ge", "2b", 0.5, 0.1441, 0.7098]], "relaxed_in": "r²SCAN", "starting_structure": "a calculated one from the Alexandria database"}, "ground_state": {"method": "r²SCAN", "program": "our DFT code", "energy_above_hull_meV_per_atom": 30, "magnetic_order": "none"}, "notes_on_the_results": {"notes": ["Within 1.5 eV of the Fermi level the density of states, per eV and atom and averaged over about 0.1 eV, is highest (0.97) at +0.45 eV. It stays above half of that from +0.23 to +1.48 eV. Within 1.5 eV of the Fermi level it is lowest (0.22) at −0.25 eV."]}, "run_times": {"this_property": ["Our DFT code, r²SCAN single point with density of states, 2 runs (8 atoms, 216 k-points, 1,232-point k-mesh for the density of states): 43 to 49 s each on 16 vCPUs (AMD EPYC).", "Of these, the runs added for the analysis of the shells (methods run: r²SCAN) used 13 vCPU-minutes.", "Of these, the runs added for the analysis of the Fermi level (methods run: r²SCAN) used 11 vCPU-minutes.", "A calculation may also rest on runs that weren't added for it."]}}